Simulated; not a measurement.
{"formula": "Ba4Ge3S9Cl2", "space_group": "P6_3", "property": "relaxed structure and ground state", "method": {"name": "optB86b-vdW", "program": "VASP 6.6.1", "in_general": "The crystal is relaxed with density functional theory in VASP, a plane-wave PAW code, using optB86b-vdW, a nonlocal van der Waals functional, with spin. DFT starts from a learned potential's guess (PET-MAD or PET-OMat) where that lies near the starting structure, and from the starting structure too where the guess goes far. A few collinear magnetic orders are tried wherever a moment survives, and the relaxation keeps the starting symmetry unless such an order lowers it. All this is at 0 K, for perfectly ordered crystals, without zero-point energy, spin–orbit coupling or a Hubbard U. VASP gives the energies, forces and stresses, and our own optimiser moves the atoms and the cell, with the stress corrected for the finite cutoff."}, "values": {"volume_Å3_per_atom": 27.64, "density_g_per_cm3": 3.76, "formation_energy_eV_per_atom": -1.498, "band_gap_eV": 2.44, "least_direct_gap_eV": 2.48, "magnetic_order": "none"}, "structure": {"cell": {"a": 9.773, "c": 12.029}, "sites": [["Ba", "2b", "1/3", "2/3", 0], ["Ba", "6c", 0.0746, 0.3292, 0.684], ["Ge", "6c", 0.114, 0.4445, 0.353], ["S", "6c", 0.0735, 0.7579, 0.9404], ["S", "6c", 0.0846, 0.4233, 0.1724], ["S", "6c", 0.1122, 0.6635, 0.4182], ["Cl", "2a", 0, 0, 0.2199], ["Cl", "2b", "1/3", "2/3", 0.7408]], "relaxed_in": "optB86b-vdW", "starting_structure": "a measured one from the Crystallography Open Database", "before_relaxation": {"space_group": "P6_3", "cell": {"a": 9.82, "c": 12.054}, "sites": [["Ba", "2b", "1/3", "2/3", 0], ["Ba", "6c", 0.0785, 0.329, 0.6831], ["Ge", "6c", 0.1159, 0.4481, 0.3511], ["S", "6c", 0.0699, 0.7499, 0.9385], ["S", "6c", 0.0866, 0.4256, 0.173], ["S", "6c", 0.1166, 0.6652, 0.4149], ["Cl", "2a", 0, 0, 0.2071], ["Cl", "2b", "1/3", "2/3", 0.7396]]}}, "measured": ["Measured at an unlisted temperature: a = 9.820 Å and c = 12.054 Å (Liu et al., Dalton Transactions, 2017; COD 7041862). The relaxed volume is 1.2% smaller. In the measured cell, the relaxed fractional coordinates put every atom within 0.13 Å of its measured place."], "notes_on_the_results": {"notes": ["Relaxed Ba₄Ge₃S₉Cl₂: space group P6_3, 36 atoms in the primitive cell, 27.64 Å³ per atom, 3.76 g/cm³", "Neighbours: Ba1 has 1 Cl at 3.12 Å and 6 S (3 at 3.17 and 3 at 3.18 Å) [3 more S at 4.04 Å]. Ba2 has 2 Cl at 2.95 and 3.07 Å and 7 S at 3.19 to 3.89 Å [1 more S at 4.45 Å]. Ge has 4 S (1 at 2.18, 1 at 2.19 and 2 at 2.29 Å) [GeS₄ tetrahedron, angles 102 to 115°]. S1 has 1 Ge at 2.18 Å and 3 Ba (1 at 3.17, 1 at 3.19 and 1 at 3.52 Å). S2 has 1 Ge at 2.19 Å and 4 Ba at 3.18 to 3.52 Å. S3 has 2 Ge at 2.29 Å (109° apart) and 2 Ba at 3.38 and 3.89 Å. Cl1 has 3 Ba at 2.95 Å. Cl2 has 4 Ba (3 at 3.07 and 1 at 3.12 Å). The shortest Ge–Ge distance is 3.74 Å and Ba–Ge 3.99 Å.", "Formation energy: −1.498 eV per atom, from bcc Ba (space group Im-3m), Ge (space group Fd-3m), orthorhombic S₈ (space group Fddd) and Cl₂ molecules.", "Magnetism: no moments survive from a start with parallel spins.", "Band gap (optB86b-vdW): 2.44 eV, indirect, from K to Γ. The least direct gap is 2.48 eV, at Γ."]}, "run_times": {"this_calculation": ["The learned potential PET-MAD, first guess at the structure, which DFT may not use (36 atoms): 14 s on 4 vCPUs (AMD EPYC).", "VASP, optB86b-vdW single point, 2 runs (36 atoms): 3.7 min (2×2×2 k-mesh, spin-polarised, light settings) and 4.2 min (3×3×3 k-mesh) on 32 vCPUs (AMD EPYC).", "The learned potential PET-OMat, finite-difference Hessian to precondition DFT's relaxation (36 atoms): 13 s on 4 vCPUs (AMD EPYC).", "VASP, optB86b-vdW relaxation (36 atoms, 2×2×2 k-mesh, 4 steps): 10 min on 32 vCPUs (AMD EPYC).", "VASP, optB86b-vdW single point with band energies (36 atoms, 18 k-points, bands at 63 k-points): 21 min on 32 vCPUs (AMD EPYC).", "Together these used 21 vCPU-hours."]}}